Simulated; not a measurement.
{"formula": "C14H22", "space_group": "P2_1/c", "property": "relaxed structure and formation energy", "method": {"name": "r²SCAN+rVV10", "program": "dft", "known_error": "On molecular and organic crystals with hydrogen in our tests, none with a Hubbard U, it put 14 formation energies 0.1 eV per atom below their measured enthalpies, and made volumes 5% too small, on average. Its competing phases and elements may have used any of our builds. Put on one zero, their energies agreed within 0.13 meV per atom in nine of ten, but about one magnetic run in fifty ended in another state."}, "notes": ["A learned potential took the relaxation's first steps, and DFT finished it. No distortion of lower symmetry was looked for, except any that an order of spins or orbitals brings, so the crystal may be unstable against one.", "The hull is built from a list of measured and predicted phases of these elements, in the same method. Most of those were relaxed by a learned potential and then loosely by DFT, which in a few left the potential's cell as it was.", "The formation energy leaves out zero-point energy, which matters with so much hydrogen.", "The cohesive energy is relative to free atoms, and not to free molecules.", "An organic compound can lie far above the hull and still keep, since its bonds change only over high barriers.", "The groups are judged by their atoms' distances, and leave out bonds to metals.", "A label such as C1 counts that element's sites, in the structure's order.", "The formation energy is relative to graphite and H₂ molecules.", "Our list of phases has no other structure of this formula, so none was compared.", "In a crystal of molecules, the gap in r²SCAN+rVV10 was typically 35 to 45% narrower than by G₀W₀ in our tests."], "values": {"formation_energy_eV_per_atom": -0.131, "energy_above_hull_meV_per_atom": 66, "cohesive_energy_eV_per_atom": 4.56, "band_gap_eV": 4.59, "gap_is_direct": false, "least_direct_gap_eV": 4.63, "density_g_per_cm3": 1.1, "volume_Å3_per_atom": 7.98, "magnetic_order": "none", "covalent_groups_of_non_metals_per_formula_unit": {"C14H22": 1}, "dimensions_of_bonding": 0, "is_polar": false, "nearest_neighbours_Å": {"C–H": 1.08, "C–C": 1.39}, "neighbours": {"C1": "3 C (2 at 1.40 and 1 at 1.52 Å)", "C2, C5 and C7": "3 H at 1.09 Å and 1 C at 1.53 to 1.54 Å", "C3": "4 C (1 at 1.52, 1 at 1.53 and 2 at 1.54 Å)", "C4 and C6": "1 H at 1.08 Å and 2 C at 1.39 to 1.40 Å (C–C–C 121 to 122°)", "H1, H2, H3, H4, H5, H6, H7, H8, H9, H10 and H11": "1 C at 1.08 to 1.09 Å"}, "lowest_mixture_of_other_formulas": [{"formula": "CH4", "space_group": "I-43m", "share_of_atoms": 0.764, "formation_energy_eV_per_atom": -0.258, "structure_is_from": "the Materials Project"}, {"formula": "C", "share_of_atoms": 0.236}], "energy_above_that_mixture_meV_per_atom": 66}, "measured": ["Measured at 173 K: a = 6.331 Å, b = 10.031 Å, c = 11.057 Å and β = 118.79° (Journal of the American Chemical Society, 2011; COD 4107261). The relaxed volume is 6.7% smaller. In the measured cell, the relaxed fractional coordinates put every atom but H within 0.11 Å of its measured place, and every H within 0.25 Å. A measured place of H is often rough, above all where it was found with X-rays, which hardly see H and put it too near the atom that it is bonded to.", "Measured: volume 8.55 Å³/atom (173 K, diffraction)."], "structure": {"cell": {"a": 6.209, "b": 9.784, "c": 10.804, "beta": 118.93}, "sites": [["C", "4e", 0.0493, 0.0977, 0.1086], ["C", "4e", 0.1136, 0.7376, 0.2568], ["C", "4e", 0.1097, 0.2025, 0.2252], ["C", "4e", 0.1896, 0.5529, 0.4825], ["C", "4e", 0.2016, 0.1655, 0.689], ["C", "4e", 0.2368, 0.0426, 0.0879], ["C", "4e", 0.312, 0.1469, 0.3672], ["H", "4e", 0.0608, 0.6883, 0.6715], ["H", "4e", 0.0634, 0.1248, 0.5868], ["H", "4e", 0.1845, 0.6469, 0.2292], ["H", "4e", 0.2383, 0.0886, 0.7702], ["H", "4e", 0.2621, 0.7173, 0.8526], ["H", "4e", 0.255, 0.051, 0.3945], ["H", "4e", 0.3433, 0.5928, 0.4726], ["H", "4e", 0.3714, 0.1826, 0.6844], ["H", "4e", 0.3477, 0.221, 0.4506], ["H", "4e", 0.4255, 0.0742, 0.156], ["H", "4e", 0.4845, 0.1289, 0.3658]], "relaxed_in": "r²SCAN+rVV10", "before_relaxation": {"source": "a measured one from the Crystallography Open Database", "space_group": "P2_1/c", "cell": {"a": 6.331, "b": 10.031, "c": 11.057, "beta": 118.79}, "sites": [["C", "4e", 0.05, 0.0949, 0.1065], ["C", "4e", 0.1064, 0.7312, 0.2594], ["C", "4e", 0.1108, 0.198, 0.2205], ["C", "4e", 0.1836, 0.5519, 0.4815], ["C", "4e", 0.1968, 0.1735, 0.6829], ["C", "4e", 0.2319, 0.0409, 0.085], ["C", "4e", 0.3122, 0.1451, 0.358], ["H", "4e", 0.0578, 0.7051, 0.6834], ["H", "4e", 0.0699, 0.1398, 0.5944], ["H", "4e", 0.1661, 0.6495, 0.2376], ["H", "4e", 0.2335, 0.1064, 0.7548], ["H", "4e", 0.2343, 0.7295, 0.8444], ["H", "4e", 0.2602, 0.0615, 0.3813], ["H", "4e", 0.3131, 0.5866, 0.4706], ["H", "4e", 0.3421, 0.1921, 0.6755], ["H", "4e", 0.3476, 0.2109, 0.4308], ["H", "4e", 0.3937, 0.0682, 0.1428], ["H", "4e", 0.4574, 0.1291, 0.3497]]}}, "notes_on_the_results": {"notes": ["Its volume ends 7% smaller than in the measured structure from which it began. The calculation leaves out thermal and zero-point expansion.", "The strongest bonds, judged by their lengths, form separate C₁₄H₂₂ groups, and the shortest contact between those is H–H at 2.24 Å. Between atoms other than H it is C–C at 3.74 Å.", "No moments survive from a start with parallel spins.", "The band gap is indirect, from Γ to the zone-boundary point k = (0.5, 0, 0). The least direct gap lies at Γ. Here k is in the reciprocal axes of the conventional cell."]}, "run_times": {"relaxation_and_ground_state": ["The learned potential PET-MAD, first guess at the structure, which DFT may not use (72 atoms): 54 s on 4 vCPUs (AMD EPYC).", "r²SCAN+rVV10 single point (72 atoms, 16 k-points, spin-polarised): 12 s on 16 vCPUs (AMD EPYC).", "r²SCAN+rVV10 relaxation, 2 runs (72 atoms): 18 s (72 k-points, 2 steps) and 22 s (16 k-points, 12 steps) on 16 vCPUs (AMD EPYC).", "r²SCAN+rVV10 single point with band energies, 3 runs (72 atoms, 20 k-points): from 11 s (bands at 15 k-points) to 19 s (bands at 74 k-points) on 16 vCPUs (AMD EPYC), summing to 44 s.", "Together these used 29 vCPU-minutes."]}}